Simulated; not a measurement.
{"formula": "TiFe", "space_group": "Pm-3m", "property": "relaxed structure and ground state", "method": {"name": "PBE+D3", "program": "dft", "in_general": "The crystal is relaxed with density functional theory in a plane-wave PAW code, using PBE+D3, with spin. That is PBE, a GGA functional, with the D3(BJ) correction for dispersion forces. DFT starts from a learned potential's guess (PET-MAD or PET-OMat) where that lies near the starting structure, and from the starting structure too where the guess goes far. A few collinear magnetic orders are tried wherever a moment survives, and the relaxation keeps the starting symmetry unless such an order lowers it. All this is at 0 K, for perfectly ordered crystals, without zero-point energy, spin–orbit coupling or a Hubbard U."}, "values": {"volume_Å3_per_atom": 12.44, "density_g_per_cm3": 6.92, "formation_energy_eV_per_atom": -0.473, "band_gap_eV": 0.0, "magnetic_order": "none"}, "structure": {"cell": {"a": 2.919}, "sites": [["Ti", "1a", 0, 0, 0], ["Fe", "1b", 0.5, 0.5, 0.5]], "relaxed_in": "PBE+D3", "starting_structure": "a measured one from the Crystallography Open Database", "before_relaxation": {"space_group": "Pm-3m", "cell": {"a": 2.976}, "sites": [["Ti", "1a", 0, 0, 0], ["Fe", "1b", 0.5, 0.5, 0.5]]}}, "measured": ["Measured at an unlisted temperature: a = 2.976 Å (Ray et al., Metallurgical Transactions 3, 627, 1972; COD 1522778). The relaxed volume is 5.6% smaller."], "notes_on_the_results": {"notes": ["Relaxed TiFe: space group Pm-3m, 2 atoms in the primitive cell, 12.44 Å³ per atom, 6.92 g/cm³", "Neighbours: Ti has 8 Fe at 2.53 Å and 6 Ti at 2.92 Å. Fe has 8 Ti at 2.53 Å and 6 Fe at 2.92 Å.", "Formation energy: −0.473 eV per atom, from ω-Ti (space group P6/mmm; PBE+D3 puts this form 15 meV per atom lower than hcp Ti) and ferromagnetic bcc Fe (space group Im-3m).", "Magnetism: no moments. No lower state came from starting with parallel or opposed spins.", "Band gap (PBE+D3): none, so it is a metal. Its electrons could fill whole bands, but these overlap the next by at least 1.07 eV. The density of states at the Fermi level, averaged over about 0.1 eV, is 0.23 per eV per atom."]}, "run_times": {"this_calculation": ["PBE+D3 single point, 12 runs: from 2 s (2 atoms, 500 k-points, spin-polarised) to 22 s (4 atoms, 1,024 k-points, spin-polarised, light settings) on 4 vCPUs (Intel Xeon), summing to 99 s.", "PBE+D3 relaxation, 2 runs (2 atoms): 5 s (3,456 k-points, 4 steps) and 11 s (8,788 k-points, 3 steps) on 4 vCPUs (Intel Xeon).", "PBE+D3 single point with band energies (2 atoms, 2,048 k-points, bands at 288 k-points): 2 s on 4 vCPUs (Intel Xeon).", "s-dftd3, D3 dispersion energies at several volumes (2 atoms): 1 s on 4 vCPUs (AMD EPYC).", "Together these used 7.9 vCPU-minutes."]}}